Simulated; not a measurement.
{"formula": "NaNbS6", "space_group": "Cc", "property": "second-order optical susceptibility", "method": {"name": "r²SCAN perturbation theory to third order, for the electrons at low frequency with the ions held", "program": "The DFT code, with our own scripts for the figures over directions", "known_error": "In our tests on 17 crystals with gaps over 1.5 eV in r²SCAN, a main entry was typically 15% from the one measured with infrared light and at worst 3 times it, in NaNO₂, and small entries were far rougher."}, "notes": ["The response has local fields but no excitons, and keeps r²SCAN's own gap, which is about 1.9 eV on its k-mesh, though a mesh can miss the band edges.", "d is half of χ⁽²⁾, in Voigt's notation with x along a, y along b and z normal to both. Symmetry, and Kleinman's at low frequency, gives the entries that aren't listed, and all change sign in the inverted crystal.", "A powder's d is Kurtz and Perry's root mean square over orientations, which ignores phase matching. The largest d is a size, without its sign.", "The remaining notes are on the crystal's structure and ground state.", "The gap in r²SCAN is typically 20 to 30% too narrow, by our tests."], "structure": {"cell": {"a": 7.547, "b": 12.801, "c": 7.237, "beta": 97.36}, "sites": [["Na", "4a", 0, 0.1685, 0], ["Nb", "4a", 0.0086, 0.4862, 0.2526], ["S", "4a", 0.1035, 0.3618, 0.517], ["S", "4a", 0.1598, 0.3907, 0.0101], ["S", "4a", 0.2576, 0.0268, 0.4687], ["S", "4a", 0.3117, 0.1402, 0.2825], ["S", "4a", 0.3347, 0.4707, 0.1999], ["S", "4a", 0.401, 0.1943, 0.826]], "relaxed_in": "r²SCAN", "starting_structure": "a calculated one from the Materials Cloud three-dimensional crystals database, as copied in the data set Massive Atomic Diversity"}, "values": {"powder_d_pm_per_V": 7.0, "largest_d_with_pump_and_harmonic_polarised_alike_pm_per_V": 11.1, "light_polarised_for_that_d": "at θ = 81° from z and φ = 180° from x", "d_pm_per_V": {"d11": 11.0, "d32": -5.42, "d33": -3.91, "d13": 3.59, "d12": -3.0, "d31": -0.53}, "refractive_indices_for_light_polarised": {"at θ = 85° from z and φ = 0° from x": 2.237, "along b": 2.266, "at θ = 5° from z and φ = 180° from x": 2.735}, "miller_ratio_pm_per_V": 0.06}, "ground_state": {"method": "r²SCAN", "program": "dft", "energy_above_hull_meV_per_atom": 0, "magnetic_order": "none"}, "notes_on_the_results": {"notes": ["Miller's ratio is the powder's d over the cube of the mean linear susceptibility. The run bounds its own numerical error at 0.04 pm/V in an entry of d."]}, "run_times": {"this_property": ["r²SCAN DFPT Raman tensors and χ⁽²⁾ with their ground state (16 atoms, 36 k-points, 4×4×4 k-mesh for the density and further k-points of its own for the field's response): 3.2 min on 16 vCPUs (Intel Xeon)."]}}